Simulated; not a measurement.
{"defect": "a vacancy of O", "place": "0.1 Å into the amorphous Al₂O₃ from interface 2, orthorhombic HfO₂(100) over amorphous Al₂O₃", "stack": "orthorhombic HfO₂(100) on amorphous Al₂O₃", "series": ["the O vacancy in a stack of orthorhombic HfO₂(100) on amorphous Al₂O₃, by its depth at interface 2, orthorhombic HfO₂(100) over amorphous Al₂O₃"], "model": "The clean cell has 285 atoms and is 11.3 × 11.3 Å in the plane. It repeats 13 Å of orthorhombic HfO₂ and 11 Å of amorphous Al₂O₃, with no vacuum. The periodic stack has 13 Å of orthorhombic HfO₂(100), at its own lattice, and 11 Å of amorphous Al₂O₃, with two abrupt interfaces and no hydrogen. The crystal's longest axis is normal to the interfaces, so it is polarised along them, and not across them. The glass was melted and quenched between the crystal's faces, with springs to keep the crystal whole, on the learned potential NEP89, and then annealed on the learned potential PET-MAD, while a restraint kept the layers from polarising along the normal. This one was chosen from 8 that r²SCAN relaxed, by their energies, gaps, built-in fields and odd coordinations. r²SCAN aged it by keeping whichever of 280 local disturbances lowered it, and relaxed its atoms and its period. It is one model of many possible local structures.", "method": "Plane-wave PAW DFT in our DFT code, with waves that fade out about a cutoff of 510 eV and end at 561, the one k-point (¼, ¼, ¼) and 0.01 eV of Gaussian smearing. The meta-GGA r²SCAN and the screened hybrid HSE06 each relaxed all the atoms, at a fixed lattice. The learned potential PET-MAD, which knows no charge, relaxed 50 starts near this site and proposed 12 forms. Rough neutral single points, and then the relaxed states' orbitals, suggested which charges could be stable with the Fermi level between about 0.0 and 6.2 eV on HSE06's scale below. No charge past ±4 was tried, nor past ±2 in a cell that differs from the clean one only by an O atom or an added H. r²SCAN relaxed the likeliest forms, and some that were built by rule, with the charge +2, +1, 0, −1 or −2. In each charge that it held, it also relaxed any new form among the lowest two that another learned potential found from those forms and 32 or more distortions. That search had two rounds, whose starts and forms are counted together, repeats included. The second had more and other distortions, and handed up to twice as many forms to r²SCAN. HSE06 relaxed the lowest of them and further starts, with the charge +2, +1, 0, −1 or −2. Each charge's lowest state was then solved again, in every functional, with a free spin and a search for lower electronic states. A charge counts only if it stays at the defect. Its periodic images are removed by this study's own solution of Komsa and Pasquarello's model, with a Gaussian charge and a fitted dipole between layers of calculated permittivity, lined up at the far atoms. As a check, HSE06 relaxed each state again in a cell of twice the area, without that search. A layer's band edges are calculated apart, in the same functional on a k-mesh, and lined up by the potential at its inner atoms. They are the bulk material's, and lack a thin layer's confinement, though a monolayer's are those of the lone sheet. A crystal's have r²SCAN's shift from spin–orbit coupling, which nothing else has, and a glass's lie in the tails of its bands. No energy has vibrations or temperature.", "known_errors": "Against 10 measured levels of dangling bonds at Si and SiC under SiO₂, HSE06 was 0.58 eV off on average (28% of the gap). That failed our check, as it did no better between like cases than predicting no change. On Si its +1/0 levels were on average 0.31 eV too low (28%), and its 0/−1 levels 0.13 eV too high (12%). On SiC those of a C adatom over a second-layer C, which may not be the measured centre, were 2.01 eV too high (62%). Against 46 measured levels of main-group defects in bulk crystals, placed in the middle of such stacks' channels, HSE06 gave a value for 43, and was 0.13 eV off on average (7% of the gap). That missed our marks, but beat predicting no change between like cases. Against 24 measured levels of transition metals placed likewise, HSE06 was 0.18 eV off on average (13% of the gap). That passed our check. Against 9 measured levels in insulators, which are less surely assigned, HSE06 gave a value for 7, and was 0.54 eV off on average (8% of the insulator's calculated gap), mostly too low. That missed our marks, but beat predicting no change between like cases. Against 36 measured valence offsets at insulators, HSE06 was 0.73 eV off on average (36% of their size), mostly too low. That missed our marks, but beat predicting no change between like cases. HSE06's isotropic hyperfine couplings were a median of 22% from 9 measured ones. That missed our marks, but beat predicting no change between like cases. This stack's HSE06 barrier for electrons from orthorhombic HfO₂ into amorphous Al₂O₃, as a mean over its interfaces, is 0.45 eV (164%) under the difference of their measured barriers on Si, and has the opposite sign, so which side's band edge is the higher is probably wrong here. A 4×4 k-mesh moved r²SCAN's formation energies of seven defects by up to 0.03 eV (about 1%) in a stack on Si that is 12 Å wide, and a Si vacancy's by 0.18 eV (about 5%) in one of 11 Å. The search for forms had one round unless the method says two, and it can miss a lower one, above all in a glass. After one round, a harder search put some charge over 0.1 eV lower in r²SCAN in 18 of 70 random defects, by 0.55 eV on average (19% of those formation energies) and up to 1.3. After two, a third round did so in 8 of 50 others, by 0.47 eV on average (23% of those formation energies) and up to 1.0. A state with fewer than two unpaired electrons had our DFT code's light search for lower electronic states, and its standard one lowered none of 180 such states. In 139 defects, VASP's r²SCAN levels on the same structures differed by 0.02 eV on average (0.8% of the first layer's HSE06 gap).", "notes": ["In charge −2 the atoms ended in different forms in HSE06 and r²SCAN, so part of their difference is one of structure.", "No vacancy was annealed. An ionic glass can close up around an ionised one, so charge +2 may reach lower forms, which would raise its levels. In two bulk cells of amorphous IGZO, anneals gained 0.5 to 0.9 eV, though much of that may have been the glass's own ageing.", "A level within about 1 eV of an edge of amorphous Al₂O₃ may be that of a carrier which the glass traps by itself, beside the defect.", "In HSE06 the valence band of amorphous Al₂O₃ reaches into the gap of orthorhombic HfO₂, to 0.49 eV, so a level or a Fermi level under that lies in that band.", "In HSE06 the conduction band of amorphous Al₂O₃ reaches into the gap of orthorhombic HfO₂, to 5.93 eV, so a level or a Fermi level over that lies in that band."], "conventions": "Edges, levels and orbitals count from each functional's own valence edge of orthorhombic HfO₂, where that layer comes nearest to the defect. A formation energy has the Fermi level there, and exchanges atoms with O₂ molecules. Atoms keep their numbers in the clean stack. The near atoms' places count from the defect's centre, with z across the layers. Each is at its periodic image nearest that, so a bond may cross the cell's edge. An IAO charge is an atom's charge in our DFT code's intrinsic atomic orbitals. A distortion includes any shift of whole layers against each other, which so small a cell can exaggerate.", "the_site_in_the_clean_stack_in_HSE06": {"atoms": [{"atom": "O246", "bonds_angstrom": ["Al 1.769", "Al 1.937", "Hf 2.116", "Hf 2.336"], "bond_angles_degrees": [93.6, 100.8, 101.0, 104.4, 118.4, 140.4], "iao_charge": -0.84}], "distances_between_its_neighbours_angstrom": [2.86, 3.02, 3.13, 3.52, 3.66, 3.68]}, "band_edges_eV": {"HSE06": {"orthorhombic HfO₂": {"valence": 0.0, "conduction": 6.03}, "amorphous Al₂O₃": {"valence": 0.49, "conduction": 5.93}}, "HISS": {"orthorhombic HfO₂": {"valence": 0.0, "conduction": 6.91}, "amorphous Al₂O₃": {"valence": 0.49, "conduction": 7.0}}, "TASK": {"orthorhombic HfO₂": {"valence": 0.0, "conduction": 5.81}, "amorphous Al₂O₃": {"valence": 0.58, "conduction": 6.7}}, "r²SCAN": {"orthorhombic HfO₂": {"valence": 0.0, "conduction": 4.89}, "amorphous Al₂O₃": {"valence": 0.54, "conduction": 4.91}}, "G₀W₀ from HSE06, in the bulk crystal, on HSE06's scale, with no like correction to the defect's levels": {"known_error": "G₀W₀'s edges aren't shown to be better than the hybrids'. It has no vertex terms or vibrations, its gap of Si is 1.41 eV, or 26% over the 1.12 measured at room temperature, and a start from r²SCAN made seven crystals' gaps 6 to 15% narrower.", "orthorhombic HfO₂": {"valence": -0.82, "conduction": 6.08}}}, "lowest held charges as the Fermi level rises through the gap of orthorhombic HfO₂": {"HSE06": ["+2", "0", "−1", "−2"], "HISS": ["+2", "0", "−1", "−2"], "TASK": ["+2", "0", "−1", "−2"], "r²SCAN": ["+2", "0", "−1", "−2"]}, "charge_transition_levels": [{"charges": "+2/+1", "eV": {"HSE06": 4.4, "HISS": 5.13, "TASK": 4.06, "r²SCAN": 3.58}, "against orthorhombic HfO₂": {"in the gap": ["HSE06", "HISS", "TASK", "r²SCAN"]}, "in_HSE06": {"both_charges_can_be_the_lowest": false, "mass_weighted_distortion_angstrom_root_u": 3.5, "from the edges of orthorhombic HfO₂, eV": {"over_valence": 4.4, "under_conduction": 1.63}, "from the edges of amorphous Al₂O₃, eV": {"over_valence": 3.91, "under_conduction": 1.53}, "at the fixed atoms of charge +2": {"vertical_level_eV": 5.9, "relaxation_energy_eV": 1.5}, "at the fixed atoms of charge +1": {"vertical_level_eV": 2.59, "relaxation_energy_eV": 1.81}, "eV in a cell of twice the area": 4.41}}, {"charges": "+2/0", "eV": {"HSE06": 4.24, "HISS": 4.97, "TASK": 3.98, "r²SCAN": 3.48}, "against orthorhombic HfO₂": {"in the gap": ["HSE06", "HISS", "TASK", "r²SCAN"]}, "in_HSE06": {"both_charges_can_be_the_lowest": true, "mass_weighted_distortion_angstrom_root_u": 8.3, "note": "The two charges differ in their bonds, so the distortion and any relaxation energy include that rebonding, which may have a barrier.", "from the edges of orthorhombic HfO₂, eV": {"over_valence": 4.24, "under_conduction": 1.79}, "from the edges of amorphous Al₂O₃, eV": {"over_valence": 3.75, "under_conduction": 1.69}, "eV in a cell of twice the area": 4.25}}, {"charges": "+1/0", "eV": {"HSE06": 4.08, "HISS": 4.82, "TASK": 3.89, "r²SCAN": 3.39}, "against orthorhombic HfO₂": {"in the gap": ["HSE06", "HISS", "TASK", "r²SCAN"]}, "in_HSE06": {"both_charges_can_be_the_lowest": false, "mass_weighted_distortion_angstrom_root_u": 5.8, "note": "The two charges differ in their bonds, so the distortion and any relaxation energy include that rebonding, which may have a barrier.", "from the edges of orthorhombic HfO₂, eV": {"over_valence": 4.08, "under_conduction": 1.95}, "from the edges of amorphous Al₂O₃, eV": {"over_valence": 3.59, "under_conduction": 1.85}, "at the fixed atoms of charge +1": {"vertical_level_eV": 5.61, "relaxation_energy_eV": 1.52}, "at the fixed atoms of charge 0": {"vertical_level_eV": 2.28, "relaxation_energy_eV": 1.8}, "eV in a cell of twice the area": 4.08}}, {"charges": "0/−1", "eV": {"HSE06": 5.37, "HISS": 6.11, "TASK": 4.96, "r²SCAN": 4.5}, "against orthorhombic HfO₂": {"in the gap": ["HSE06", "HISS", "TASK", "r²SCAN"]}, "in_HSE06": {"both_charges_can_be_the_lowest": true, "mass_weighted_distortion_angstrom_root_u": 2.8, "from the edges of orthorhombic HfO₂, eV": {"over_valence": 5.37, "under_conduction": 0.66}, "from the edges of amorphous Al₂O₃, eV": {"over_valence": 4.87, "under_conduction": 0.56}, "at the fixed atoms of charge 0": {"vertical_level_eV": 6.08}, "at the fixed atoms of charge −1": {"vertical_level_eV": 4.25, "relaxation_energy_eV": 1.11}, "eV in a cell of twice the area": 5.34}}, {"charges": "−1/−2", "eV": {"HSE06": 5.47, "HISS": 6.2, "TASK": 5.37, "r²SCAN": 4.7}, "against orthorhombic HfO₂": {"in the gap": ["HSE06", "HISS", "TASK", "r²SCAN"]}, "in_HSE06": {"both_charges_can_be_the_lowest": true, "mass_weighted_distortion_angstrom_root_u": 8.8, "note": "The two charges differ in their bonds, so the distortion and any relaxation energy include that rebonding, which may have a barrier.", "from the edges of orthorhombic HfO₂, eV": {"over_valence": 5.47, "under_conduction": 0.56}, "from the edges of amorphous Al₂O₃, eV": {"over_valence": 4.98, "under_conduction": 0.46}, "at the fixed atoms of charge −2": {"vertical_level_eV": 3.72, "relaxation_energy_eV": 1.75}, "eV in a cell of twice the area": 5.37}}], "U = E(q+1) + E(q−1) − 2E(q), in eV, by q": {"+1": {"HSE06": -0.32, "HISS": -0.31, "TASK": -0.17, "r²SCAN": -0.19}, "0": {"HSE06": 1.28, "HISS": 1.3, "TASK": 1.07, "r²SCAN": 1.11}, "−1": {"HSE06": 0.11, "HISS": 0.09, "TASK": 0.41, "r²SCAN": 0.19}}, "charge_states": [{"charge": "+2", "formation_energy_eV": {"HSE06": -2.7, "HISS": -3.66, "r²SCAN": -0.91}, "in_HSE06": {"net_spin_moment_mu_B": 0, "atoms": [{"atom": "Al199", "bonds_angstrom": {"O132": 1.756, "O279": 1.758, "O259": 1.763, "O272": 1.801}, "bond_angles_degrees": [92.4, 102.5, 102.8, 103.5, 107.4, 138.8], "iao_charge": 1.3, "iao_charge_in_the_clean_stack": 1.28}, {"atom": "Al203", "bonds_angstrom": {"O210": 1.741, "O221": 1.777, "O134": 1.783, "O272": 1.805}, "bond_angles_degrees": [87.2, 87.4, 111.7, 115.8, 122.0, 129.3], "iao_charge": 1.33, "iao_charge_in_the_clean_stack": 1.31}, {"atom": "Hf3", "bonds_angstrom": {"O111": 1.999, "O144": 2.051, "O240": 2.095, "O127": 2.098, "O134": 2.103, "O103": 2.269}, "iao_charge": 1.61, "iao_charge_in_the_clean_stack": 1.62}, {"atom": "Hf7", "bonds_angstrom": {"O132": 2.002, "O127": 2.021, "O147": 2.046, "O91": 2.078, "O116": 2.094, "O106": 2.135}, "iao_charge": 1.47, "iao_charge_in_the_clean_stack": 1.52}, {"atom": "O132", "bonds_angstrom": {"Al199": 1.756, "Hf7": 2.002, "Hf2": 2.479}, "bond_angles_degrees": [113.6, 120.0, 125.8], "iao_charge": -0.83, "iao_charge_in_the_clean_stack": -0.83}, {"atom": "Al166", "bonds_angstrom": {"O275": 1.838, "O135": 1.874, "O148": 1.88, "O276": 1.914, "O279": 1.946}, "iao_charge": 1.3, "iao_charge_in_the_clean_stack": 1.24}], "distances_across_the_defect_angstrom": {"Al199–Hf7": 3.15, "Al199–Al203": 3.24, "Al203–Hf3": 3.44, "Hf3–Hf7": 3.79, "Al199–Hf3": 3.79, "Al203–Hf7": 4.18}, "new_bonds_angstrom": {"Al177–O267": 2.18}, "broken_bonds_angstrom": {"O132–Al166": 2.97}, "largest_move_of_a_host_atom_angstrom": {"within 5 Å": 0.77, "beyond": 0.2}, "localised_orbitals": [{"eV": 5.64, "spin": "both", "filling": 0.0, "share_on_the_near_atoms": 0.59, "largest_shares": {"Al199": 0.1, "Hf3": 0.09, "O272": 0.09, "O134": 0.06}}], "included_correction_for_periodic_images_eV": 0.24, "near_atoms_angstrom": {"Al199": [0.62, 1.19, -1.18], "O272": [0.26, -0.41, -1.91], "O127": [0.09, -0.44, 2.02], "O132": [0.87, 1.89, 0.42], "Al203": [0.08, -2.0, -1.07], "Hf3": [-1.86, -0.35, 1.25], "O134": [-1.15, -2.05, 0.23], "Hf7": [1.77, 0.64, 1.7], "O144": [-2.13, 1.38, 0.18], "O147": [2.56, -0.47, 0.18], "O259": [-0.65, 2.21, -1.85], "O221": [1.18, -2.81, 0.06], "Al173": [-2.33, 1.85, -1.53], "O279": [1.86, 1.95, -2.16], "O240": [-3.52, -0.86, 0.08], "O103": [-2.04, 1.27, 2.82], "O106": [2.46, -1.01, 2.86], "O210": [0.33, -3.34, -2.15], "O91": [1.25, 1.86, 3.31], "O111": [-3.15, -1.04, 2.61], "Hf2": [0.51, 4.26, 1.03], "O148": [1.59, 4.05, -0.91], "O276": [4.02, 1.35, -1.49], "Al166": [3.14, 3.01, -1.14], "O116": [3.58, 1.28, 2.53], "O135": [4.17, 3.35, 0.39], "O275": [4.48, 3.94, -1.98]}}, "change of HSE06's formation energy in a cell of twice the area, eV": 0.05, "higher_forms_without_the_electronic_search": {"HSE06": [{"eV_higher": 0.03, "net_spin_moment_mu_B": 0, "new_bonds_angstrom": {"O147–Al199": 1.96, "Al177–O267": 2.13}, "broken_bonds_angstrom": {"O132–Al166": 3.02}}], "r²SCAN": [{"eV_higher": 0.04, "net_spin_moment_mu_B": 0, "new_bonds_angstrom": {"O147–Al199": 1.98, "Al177–O267": 2.12}, "broken_bonds_angstrom": {"O132–Al166": 3.03}}, {"eV_higher": 0.12, "net_spin_moment_mu_B": 0, "new_bonds_angstrom": {"O147–Al199": 1.9, "O147–Al203": 2.05}, "broken_bonds_angstrom": {"Hf1–O147": 2.88, "O132–Al166": 2.92, "O147–Al156": 2.94}}]}}, {"charge": "+1", "formation_energy_eV": {"HSE06": 1.7, "HISS": 1.47, "r²SCAN": 2.67}, "in_HSE06": {"net_spin_moment_mu_B": 1, "atoms": [{"atom": "Al199", "bonds_angstrom": {"O259": 1.791, "O279": 1.844, "O272": 1.85, "O132": 1.865}, "bond_angles_degrees": [86.7, 92.9, 98.6, 100.0, 102.2, 155.5], "iao_charge": 1.03, "iao_charge_in_the_clean_stack": 1.28}, {"atom": "Al203", "bonds_angstrom": {"O210": 1.773, "O221": 1.792, "O272": 1.805, "O134": 1.813}, "bond_angles_degrees": [85.7, 86.3, 105.6, 116.1, 126.5, 130.4], "iao_charge": 1.27, "iao_charge_in_the_clean_stack": 1.31}, {"atom": "Hf3", "bonds_angstrom": {"O144": 2.061, "O111": 2.072, "O127": 2.105, "O240": 2.107, "O134": 2.125, "O103": 2.323}, "iao_charge": 1.55, "iao_charge_in_the_clean_stack": 1.62}, {"atom": "Hf7", "bonds_angstrom": {"O132": 2.019, "O127": 2.02, "O147": 2.04, "O91": 2.09, "O116": 2.116, "O106": 2.16}, "iao_charge": 1.46, "iao_charge_in_the_clean_stack": 1.52}, {"atom": "O132", "bonds_angstrom": {"Al199": 1.865, "Hf7": 2.019, "Hf2": 2.276}, "bond_angles_degrees": [102.3, 126.1, 131.3], "iao_charge": -0.81, "iao_charge_in_the_clean_stack": -0.83}, {"atom": "Al166", "bonds_angstrom": {"O275": 1.857, "O148": 1.86, "O135": 1.881, "O276": 1.908, "O279": 1.969}, "iao_charge": 1.29, "iao_charge_in_the_clean_stack": 1.24}], "distances_across_the_defect_angstrom": {"Al199–Hf7": 3.03, "Al199–Al203": 3.03, "Al203–Hf3": 3.29, "Al199–Hf3": 3.46, "Hf3–Hf7": 3.68, "Al203–Hf7": 4.1}, "broken_bonds_angstrom": {"O132–Al166": 2.83}, "largest_move_of_a_host_atom_angstrom": {"within 5 Å": 0.71, "beyond": 0.19}, "hirshfeld_spins": {"Al199": 0.25, "Hf3": 0.21, "O272": 0.08, "Al203": 0.08}, "hyperfine_couplings_MHz": [{"atom": "Al199", "isotope": "Al-27", "isotropic": 344.4, "principal_values": [323.9, 325.4, 383.9]}, {"atom": "O272", "isotope": "O-17", "isotropic": -120.9, "principal_values": [-141.4, -111.1, -110.2]}, {"atom": "Hf3", "isotope": "Hf-177", "isotropic": 97.3, "principal_values": [85.6, 88.5, 117.7]}, {"atom": "O132", "isotope": "O-17", "isotropic": -56.0, "principal_values": [-73.5, -47.5, -47.1]}], "localised_orbitals": [{"eV": 3.17, "spin": "up", "filling": 1.0, "share_on_the_near_atoms": 0.91, "largest_shares": {"Al199": 0.27, "Hf3": 0.15, "O272": 0.1, "O132": 0.07}}, {"eV": 5.34, "spin": "down", "filling": 0.0, "share_on_the_near_atoms": 0.81, "largest_shares": {"Al199": 0.2, "Hf3": 0.14, "O272": 0.08, "Al203": 0.07}}, {"eV": 6.1, "spin": "up", "filling": 0.0, "share_on_the_near_atoms": 0.37, "largest_shares": {"Hf3": 0.16, "Hf2": 0.04, "Hf7": 0.04, "Hf8": 0.04}}], "included_correction_for_periodic_images_eV": 0.06, "near_atoms_angstrom": {"Al199": [0.5, 1.06, -1.06], "Hf3": [-1.78, -0.31, 1.14], "O272": [0.3, -0.47, -2.07], "O127": [0.09, -0.45, 2.1], "Al203": [0.07, -1.94, -1.04], "O132": [0.94, 2.05, 0.46], "O134": [-1.16, -2.15, 0.27], "Hf7": [1.73, 0.64, 1.68], "O147": [2.6, -0.46, 0.2], "O144": [-2.26, 1.46, 0.19], "O259": [-0.68, 2.17, -1.82], "O221": [1.21, -2.79, 0.05], "O279": [1.78, 1.9, -2.08], "Al173": [-2.38, 1.86, -1.53], "O240": [-3.49, -0.86, 0.04], "O103": [-2.02, 1.29, 2.81], "O106": [2.47, -1.0, 2.86], "O210": [0.29, -3.32, -2.13], "O91": [1.26, 1.86, 3.31], "O111": [-3.1, -1.02, 2.57], "Hf2": [0.54, 4.22, 1.01], "Al166": [3.1, 2.99, -1.11], "O276": [3.99, 1.35, -1.49], "O148": [1.6, 4.09, -0.95], "O116": [3.57, 1.28, 2.5], "O135": [4.16, 3.36, 0.4], "O275": [4.45, 3.93, -1.97]}}, "change of HSE06's formation energy in a cell of twice the area, eV": 0.06, "higher_forms_without_the_electronic_search": {"r²SCAN": [{"eV_higher": 0.61, "net_spin_moment_mu_B": 1, "new_bonds_angstrom": {"O147–Al199": 1.89, "O147–Al203": 1.97}, "broken_bonds_angstrom": {"Hf1–O147": 2.86, "O132–Al166": 3.03, "O147–Al156": 3.01}}]}}, {"charge": "0", "formation_energy_eV": {"HSE06": 5.78, "HISS": 6.29, "r²SCAN": 6.06}, "in_HSE06": {"net_spin_moment_mu_B": 0, "atoms": [{"atom": "Al199", "bonds_angstrom": {"O259": 1.817, "O272": 1.842, "O279": 1.866, "Hf3": 3.27}, "bond_angles_degrees": [82.7, 91.3, 96.4, 99.6, 104.8, 169.0], "iao_charge": 0.71, "iao_charge_in_the_clean_stack": 1.28}, {"atom": "Al203", "bonds_angstrom": {"O210": 1.769, "O221": 1.784, "O272": 1.797, "O134": 1.806}, "bond_angles_degrees": [85.9, 87.2, 105.2, 117.1, 123.7, 133.0], "iao_charge": 1.28, "iao_charge_in_the_clean_stack": 1.31}, {"atom": "Hf3", "bonds_angstrom": {"O144": 2.069, "O127": 2.086, "O111": 2.107, "O134": 2.121, "O240": 2.126, "O103": 2.351, "Al199": 3.27}, "iao_charge": 1.53, "iao_charge_in_the_clean_stack": 1.62}, {"atom": "Hf7", "bonds_angstrom": {"O147": 2.021, "O127": 2.034, "O132": 2.041, "O91": 2.14, "O106": 2.212, "O116": 2.249}, "iao_charge": 1.39, "iao_charge_in_the_clean_stack": 1.52}, {"atom": "O132", "bonds_angstrom": {"Al166": 1.948, "Hf7": 2.041, "Hf2": 2.192}, "bond_angles_degrees": [103.5, 126.3, 128.1], "iao_charge": -0.79, "iao_charge_in_the_clean_stack": -0.83}], "distances_across_the_defect_angstrom": {"Al199–Hf7": 2.93, "Al199–Al203": 2.93, "Al199–Hf3": 3.27, "Al203–Hf3": 3.3, "Hf3–Hf7": 3.53, "Al203–Hf7": 4.02}, "new_bonds_angstrom": {"Hf3–Al199": 3.27}, "broken_bonds_angstrom": {"O132–Al199": 2.47}, "largest_move_of_a_host_atom_angstrom": {"within 5 Å": 0.47, "beyond": 0.18}, "localised_orbitals": [{"eV": 2.77, "spin": "both", "filling": 1.0, "share_on_the_near_atoms": 0.91, "largest_shares": {"Al199": 0.34, "Hf3": 0.1, "Hf7": 0.09, "O132": 0.08}}, {"eV": 6.01, "spin": "both", "filling": 0.0, "share_on_the_near_atoms": 0.62, "largest_shares": {"Hf3": 0.24, "Hf7": 0.08, "O144": 0.04, "O127": 0.04}}], "included_correction_for_periodic_images_eV": 0.0, "near_atoms_angstrom": {"Al199": [0.41, 0.93, -1.08], "Hf3": [-1.72, -0.27, 1.09], "O127": [0.06, -0.47, 2.16], "O272": [0.23, -0.56, -2.15], "Al203": [0.09, -1.99, -1.06], "Hf7": [1.67, 0.63, 1.55], "O134": [-1.13, -2.13, 0.26], "O147": [2.69, -0.52, 0.24], "O144": [-2.32, 1.49, 0.18], "O259": [-0.71, 2.16, -1.81], "O132": [1.64, 2.38, 0.5], "O221": [1.24, -2.79, 0.04], "O279": [1.69, 1.86, -2.07], "Al173": [-2.42, 1.88, -1.54], "O240": [-3.45, -0.85, 0.0], "O103": [-2.0, 1.33, 2.79], "O106": [2.47, -0.97, 2.84], "O91": [1.25, 1.86, 3.25], "O210": [0.31, -3.4, -2.11], "O111": [-3.06, -0.99, 2.55], "Al166": [2.91, 2.92, -0.88], "Hf2": [0.61, 4.25, 1.01], "O116": [3.59, 1.28, 2.51]}}, "change of HSE06's formation energy in a cell of twice the area, eV": 0.06, "higher_forms_without_the_electronic_search": {"r²SCAN": [{"eV_higher": 0.08, "net_spin_moment_mu_B": 0, "new_bonds_angstrom": {"Hf3–Al199": 3.26}, "broken_bonds_angstrom": {"O132–Al166": 2.72}}]}}, {"charge": "−1", "formation_energy_eV": {"HSE06": 11.15, "HISS": 12.4, "r²SCAN": 10.56}, "in_HSE06": {"net_spin_moment_mu_B": 1, "atoms": [{"atom": "Al199", "bonds_angstrom": {"O272": 1.821, "O259": 1.822, "O279": 1.903, "Hf7": 2.984, "Hf3": 3.093}, "iao_charge": 0.7, "iao_charge_in_the_clean_stack": 1.28}, {"atom": "Al203", "bonds_angstrom": {"O210": 1.8, "O221": 1.818, "O134": 1.833, "O272": 1.835}, "bond_angles_degrees": [83.7, 85.8, 99.4, 112.3, 126.2, 137.7], "iao_charge": 1.18, "iao_charge_in_the_clean_stack": 1.31}, {"atom": "Hf3", "bonds_angstrom": {"O127": 2.087, "O144": 2.107, "O134": 2.167, "O240": 2.177, "O111": 2.23, "O103": 2.447, "Al199": 3.093}, "iao_charge": 1.3, "iao_charge_in_the_clean_stack": 1.62}, {"atom": "Hf7", "bonds_angstrom": {"O147": 2.018, "O132": 2.036, "O127": 2.047, "O91": 2.136, "O106": 2.231, "O116": 2.294, "Al199": 2.984}, "iao_charge": 1.36, "iao_charge_in_the_clean_stack": 1.52}, {"atom": "O132", "bonds_angstrom": {"Al166": 1.897, "Hf7": 2.036, "Hf2": 2.169}, "bond_angles_degrees": [104.4, 127.2, 128.0], "iao_charge": -0.8, "iao_charge_in_the_clean_stack": -0.83}], "distances_across_the_defect_angstrom": {"Al199–Al203": 2.81, "Al199–Hf7": 2.98, "Al203–Hf3": 3.08, "Al199–Hf3": 3.09, "Hf3–Hf7": 3.45, "Al203–Hf7": 3.99}, "new_bonds_angstrom": {"Hf3–Al199": 3.09}, "broken_bonds_angstrom": {"O132–Al199": 2.68}, "largest_move_of_a_host_atom_angstrom": {"within 5 Å": 0.54, "beyond": 0.21}, "hirshfeld_spins": {"Hf3": 0.39, "Hf7": 0.11, "Al203": 0.08, "Al199": 0.07}, "hyperfine_couplings_MHz": [{"atom": "Al199", "isotope": "Al-27", "isotropic": -91.0, "principal_values": [-100.7, -92.5, -79.8]}, {"atom": "Al203", "isotope": "Al-27", "isotropic": 64.1, "principal_values": [58.5, 58.9, 74.8]}, {"atom": "Hf7", "isotope": "Hf-177", "isotropic": 57.3, "principal_values": [50.6, 55.5, 66.0]}, {"atom": "O272", "isotope": "O-17", "isotropic": -43.0, "principal_values": [-54.1, -38.3, -36.7]}], "localised_orbitals": [{"eV": 2.38, "spin": "up", "filling": 1.0, "share_on_the_near_atoms": 0.9, "largest_shares": {"Al199": 0.32, "Hf3": 0.13, "Hf7": 0.07, "O132": 0.07}}, {"eV": 2.71, "spin": "down", "filling": 1.0, "share_on_the_near_atoms": 0.92, "largest_shares": {"Al199": 0.35, "Hf3": 0.12, "Hf7": 0.08, "O132": 0.07}}, {"eV": 4.68, "spin": "up", "filling": 1.0, "share_on_the_near_atoms": 0.87, "largest_shares": {"Hf3": 0.31, "Hf7": 0.09, "Al199": 0.09, "Al203": 0.07}}, {"eV": 6.18, "spin": "down", "filling": 0.0, "share_on_the_near_atoms": 0.67, "largest_shares": {"Hf3": 0.18, "Hf7": 0.1, "Al203": 0.07, "Al199": 0.06}}, {"eV": 6.23, "spin": "up", "filling": 0.0, "share_on_the_near_atoms": 0.45, "largest_shares": {"Hf7": 0.12, "Hf3": 0.08, "Al199": 0.05, "Hf2": 0.04}}], "included_correction_for_periodic_images_eV": 0.06, "near_atoms_angstrom": {"Al199": [0.32, 0.85, -1.12], "Hf3": [-1.64, -0.27, 1.0], "Al203": [-0.01, -1.94, -1.01], "O127": [0.09, -0.55, 2.14], "O272": [0.32, -0.6, -2.22], "Hf7": [1.65, 0.64, 1.54], "O134": [-1.2, -2.29, 0.33], "O147": [2.68, -0.49, 0.23], "O144": [-2.39, 1.52, 0.17], "O259": [-0.75, 2.13, -1.85], "O221": [1.22, -2.74, 0.06], "O132": [1.72, 2.42, 0.54], "O279": [1.65, 1.83, -2.06], "Al173": [-2.45, 1.87, -1.55], "O240": [-3.48, -0.85, 0.0], "O103": [-1.99, 1.35, 2.8], "O106": [2.48, -0.96, 2.84], "O91": [1.26, 1.85, 3.26], "O210": [0.27, -3.37, -2.07], "O111": [-3.05, -0.99, 2.56], "Al166": [2.9, 2.91, -0.86], "Hf2": [0.63, 4.23, 1.0], "O116": [3.61, 1.29, 2.54]}}, "change of HSE06's formation energy in a cell of twice the area, eV": 0.03}, {"charge": "−2", "formation_energy_eV": {"HSE06": 16.62, "HISS": 18.6, "r²SCAN": 15.26}, "in_HSE06": {"net_spin_moment_mu_B": 0, "atoms": [{"atom": "Al199", "bonds_angstrom": {"O272": 1.762, "O259": 1.847, "Al203": 2.762, "Hf7": 2.945, "Hf3": 2.966}, "iao_charge": 0.47, "iao_charge_in_the_clean_stack": 1.28}, {"atom": "Al203", "bonds_angstrom": {"O210": 1.796, "O134": 1.818, "O221": 1.839, "Al199": 2.762}, "bond_angles_degrees": [82.9, 87.5, 108.1, 108.8, 122.7, 127.9], "iao_charge": 0.83, "iao_charge_in_the_clean_stack": 1.31}, {"atom": "Hf3", "bonds_angstrom": {"O127": 2.087, "O144": 2.102, "O240": 2.127, "O134": 2.161, "O111": 2.164, "O103": 2.46, "Al199": 2.966}, "iao_charge": 1.39, "iao_charge_in_the_clean_stack": 1.62}, {"atom": "Hf7", "bonds_angstrom": {"O147": 2.006, "O132": 2.031, "O127": 2.071, "O91": 2.157, "O106": 2.281, "O116": 2.407, "Al199": 2.945}, "iao_charge": 1.35, "iao_charge_in_the_clean_stack": 1.52}, {"atom": "O132", "bonds_angstrom": {"Al166": 1.917, "Hf7": 2.031, "Hf2": 2.141}, "bond_angles_degrees": [104.7, 126.4, 128.8], "iao_charge": -0.79, "iao_charge_in_the_clean_stack": -0.83}, {"atom": "Al168", "bonds_angstrom": {"O279": 1.77, "O208": 1.797, "O150": 1.918, "O285": 1.929, "O272": 1.932}, "iao_charge": 1.31, "iao_charge_in_the_clean_stack": 1.3}, {"atom": "O276", "bonds_angstrom": {"Al164": 1.818, "Al166": 1.962, "Al156": 1.973, "Hf5": 2.354}, "bond_angles_degrees": [91.4, 93.2, 96.1, 96.6, 114.5, 150.4], "iao_charge": -0.87, "iao_charge_in_the_clean_stack": -0.88}, {"atom": "O279", "bonds_angstrom": {"Al168": 1.77, "Al166": 1.776, "Al176": 1.841}, "bond_angles_degrees": [102.0, 123.9, 133.8], "iao_charge": -0.91, "iao_charge_in_the_clean_stack": -0.88}], "distances_across_the_defect_angstrom": {"Al199–Al203": 2.76, "Al199–Hf7": 2.94, "Al203–Hf3": 2.96, "Al199–Hf3": 2.97, "Hf3–Hf7": 3.46, "Al203–Hf7": 4.07}, "new_bonds_angstrom": {"Hf3–Al199": 2.97, "Hf5–O276": 2.35, "Al153–O255": 2.13, "Al168–O272": 1.93}, "broken_bonds_angstrom": {"O132–Al199": 2.95, "Al168–O276": 2.69, "Al199–O279": 2.87, "Al203–O272": 3.13}, "largest_move_of_a_host_atom_angstrom": {"within 5 Å": 0.85, "beyond": 0.25}, "localised_orbitals": [{"eV": 1.53, "spin": "both", "filling": 1.0, "share_on_the_near_atoms": 0.87, "largest_shares": {"Al199": 0.29, "Al203": 0.15, "Hf3": 0.08, "O272": 0.07}}, {"eV": 4.15, "spin": "both", "filling": 1.0, "share_on_the_near_atoms": 0.88, "largest_shares": {"Al199": 0.23, "Al203": 0.17, "Hf7": 0.14, "Hf3": 0.1}}, {"eV": 6.38, "spin": "both", "filling": 0.0, "share_on_the_near_atoms": 0.35, "largest_shares": {"Hf7": 0.08, "Hf3": 0.07, "Al199": 0.04, "Hf12": 0.04}}], "included_correction_for_periodic_images_eV": 0.23, "near_atoms_angstrom": {"Al199": [0.17, 0.6, -1.11], "Hf3": [-1.68, -0.35, 1.0], "O127": [0.07, -0.57, 2.13], "Hf7": [1.6, 0.65, 1.46], "Al203": [-0.23, -2.13, -0.88], "O147": [2.62, -0.54, 0.22], "O144": [-2.3, 1.46, 0.13], "O272": [1.0, 0.17, -2.61], "O134": [-1.36, -2.43, 0.51], "O259": [-0.61, 2.12, -1.81], "O221": [1.11, -2.82, 0.16], "O132": [1.75, 2.46, 0.55], "Al173": [-2.34, 1.9, -1.58], "O240": [-3.48, -0.86, 0.0], "O103": [-2.03, 1.32, 2.78], "O106": [2.48, -0.96, 2.82], "O279": [2.09, 2.42, -2.23], "O91": [1.23, 1.83, 3.23], "O210": [0.28, -3.42, -2.01], "O111": [-3.03, -1.01, 2.56], "Al176": [0.57, 3.45, -2.2], "Al168": [2.62, 1.04, -3.21], "Al156": [4.12, -0.6, -1.01], "Al166": [2.97, 3.02, -0.81], "O276": [4.02, 1.37, -0.94], "Hf2": [0.61, 4.21, 1.01], "O208": [3.47, -0.48, -2.77], "O116": [3.66, 1.3, 2.53], "O285": [2.11, 0.08, -4.8], "Hf5": [5.13, 1.62, 1.12], "O150": [3.85, 2.16, -4.15], "Al164": [5.56, 1.52, -1.9]}}, "change of HSE06's formation energy in a cell of twice the area, eV": -0.07}], "to_add_to_HSE06's_formation_energies_eV": {"with O from amorphous Al₂O₃ that is in equilibrium with the element Al": -5.0}, "agreement_of_the_functionals": {"formation_energies_of_one_sign": "5 of 5"}, "run_times": ["r²SCAN relaxation in our DFT code, 19 runs (284 to 285 atoms): 126 to 1,092 s each on 16 vCPUs (AMD EPYC, Intel Xeon, Intel Xeon 6975P-C, Intel Xeon Platinum 8259CL).", "search of the defect's forms with the learned potential PET-MAD, 2 runs (284 atoms): 372 to 549 s each on 16 vCPUs (AMD EPYC).", "r²SCAN single point with a search for lower states in our DFT code, 6 runs (284 to 285 atoms): 285 to 1,248 s each on 16 vCPUs (AMD EPYC, Intel Xeon, Intel Xeon 6975P-C).", "r²SCAN rough single points on the proposed forms in our DFT code, 2 runs (284 atoms): 133 to 304 s each on 16 vCPUs (AMD EPYC 9755, Intel Xeon 6975P-C).", "relaxations with a learned potential, and not DFT, 10 runs (284 atoms): 5 to 19 s each on one shared H100.", "r²SCAN relaxation in our DFT code, 2 runs (284 to 285 atoms): 14 to 15 s each on one H100.", "HSE06 relaxation in our DFT code (285 atoms): 463 s on 32 vCPUs (AMD EPYC).", "HSE06 single point with a search for lower states in our DFT code (285 atoms): 61 s on one H200.", "HSE06 relaxation in our DFT code, 13 runs (284 to 570 atoms): 20 to 156 s each on one H100.", "HSE06 single point with a search for lower states in our DFT code, 12 runs (284 atoms): 52 to 141 s each on one H100.", "HISS single point with a search for lower states in our DFT code, 5 runs (284 atoms): 67 to 88 s each on one H100.", "HISS single point with a search for lower states in our DFT code (285 atoms): 80 s on one H200.", "TASK single point with a search for lower states in our DFT code, 5 runs (284 atoms): 18 to 30 s each on one H100.", "TASK single point with a search for lower states in our DFT code (285 atoms): 379 s on 16 vCPUs (AMD EPYC)."]}